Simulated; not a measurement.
{"material": "amorphous Al₅₆Si₃₀La₁₄ oxide", "family": "amorphous high-κ oxides", "design": {"base": "Al", "second": "Si", "second_percent": 30, "third": "La", "third_percent": 14, "fourth": null, "fourth_percent": 0, "nitrogen": 0}, "nominal_atomic_percent": {"Al": 21.13, "La": 5.28, "O": 62.26, "Si": 11.32}, "method": "One cell of this glass, which learned potentials quenched from the melt and DFT then relaxed. One cell's values scatter about the glass's. Springs kept the hot anions from pairing. So fast a quench leaves more disorder than a real glass has, and the composition may really crystallise or unmix. VASP then calculated the cells in r²SCAN+rVV10 at one k-point, without spin. A learned potential proposes how the ions follow a strain or a field, and directions in which it slides are pinned. That can leave one cell's modulus a fifth too high. The moduli are Voigt's averages, an upper bound. Neighbours are counted within 1.32 times the cation's usual distance to its three nearest anions, and their means are over the cations. The mean bond length averages each kind of bond's median. The formation energy is from the elements' crystals and molecules, with no correction. The electrons' responses are plain r²SCAN's. The spectrum is of independent electrons on a finer mesh, with the empty bands raised by HSE06's shift. Tauc's line is fitted where α is 30,000 to 200,000 per cm, and no gap is given where it ends well below the cells' lowest transitions. The index is at 633 nm, from ε∞ in a finite field, with that spectrum's dispersion.", "check_against_measurements": {"summary": "Against measurements on dense films and bulk glasses of oxides and oxynitrides, this method's mean error, and its root-mean-square error in a change, were: density 1% low and 5% (45 cases); Young's modulus 18% low and 21% (29 cases); index 1% high and 3% (34 cases); dielectric constant κ 3% low and 37% (76 cases); Tauc gap 13% low and 23% (31 cases, and 1 with no value). Over amorphous materials of all sorts, they were 1% high and 2% for 50 bond lengths, and 1% high and 13% for 53 coordination numbers. No formation energy or thermal conductivity was compared.", "properties": {"density": {"bar": "met", "least_change_taken_as_resolved": "12%"}, "Young's modulus": {"bar": "missed, with an error in a change of 21% (23% among films), against a bar of 11% and 64% for predicting no change", "least_change_taken_as_resolved": "26%"}, "refractive index": {"bar": "missed, with an error in a change of 4.1% among films, against a bar of 3.5% and 19% for predicting no change", "least_change_taken_as_resolved": "7%"}, "dielectric constant κ": {"bar": "missed, with an error in a change of 37% (45% among films), against a bar of 15% and 90% for predicting no change", "least_change_taken_as_resolved": "57%"}, "Tauc gap": {"bar": "missed, with an error in a change of 23%, against a bar of 9% and 39% for predicting no change", "least_change_taken_as_resolved": "26%"}, "mean bond length": {"bar": "missed, with an error in a change of 2.7% among films, against a bar of 2% and 22% for predicting no change", "least_change_taken_as_resolved": "4%"}, "mean coordination number": {"bar": "missed, with an error in a change of 13% (15% among films), against a bar of 10% and 69% for predicting no change", "least_change_taken_as_resolved": "17%"}}}, "atoms_in_the_cell": {"Al": 21, "La": 5, "O": 61, "Si": 11}, "density_g_per_cm3": 3.54, "youngs_modulus_gpa": 102.06, "mean_coordination": 4.649, "mean_bond_length_angstrom": 1.902, "formation_energy_ev_per_atom": -3.206, "bulk_modulus_gpa": 93.531, "shear_modulus_gpa": 38.714, "failures": [], "structure_from_the_learned_potential": {"cubic_cell_side_angstrom": 10.613, "positions_angstrom": {"Al": [[2.894, 3.431, 4.472], [9.902, 5.327, 8.726], [3.301, 10.187, 8.009], [9.126, 8.368, 0.516], [6.066, 9.301, 4.502], [5.753, 3.397, 2.955], [7.952, 1.325, 9.358], [4.107, 1.008, 5.352], [1.074, 0.106, 9.712], [1.534, 7.782, 8.622], [7.244, 7.247, 9.236], [6.268, 0.361, 7.201], [3.317, 8.118, 5.92], [3.427, 3.713, 7.209], [9.106, 9.906, 3.454], [7.173, 1.321, 4.556], [1.226, 3.936, 2.533], [3.095, 2.991, 10.375], [9.441, 9.48, 8.174], [5.13, 0.28, 10.124], [3.954, 7.719, 9.94]], "La": [[3.768, 0.415, 2.316], [7.42, 4.269, 6.417], [3.766, 6.987, 3.235], [0.53, 5.94, 5.63], [0.451, 2.429, 7.609]], "O": [[4.327, 8.935, 4.78], [1.539, 3.055, 0.946], [4.398, 6.855, 0.814], [6.464, 9.312, 6.69], [4.207, 9.522, 9.406], [2.531, 8.76, 7.346], [5.355, 5.056, 2.407], [5.433, 7.122, 8.956], [9.649, 4.341, 7.244], [2.663, 3.249, 8.696], [8.138, 0.883, 0.39], [2.158, 8.023, 10.348], [8.227, 9.259, 1.866], [7.736, 3.092, 9.284], [3.133, 6.628, 8.639], [5.473, 0.548, 4.302], [6.793, 3.186, 4.37], [0.449, 9.289, 8.833], [1.355, 2.568, 3.731], [7.69, 10.112, 4.565], [2.425, 4.849, 3.461], [0.38, 6.558, 8.118], [6.022, 4.884, 10.381], [3.937, 2.693, 5.824], [0.037, 9.132, 0.911], [2.061, 4.16, 6.118], [0.135, 0.049, 3.451], [2.066, 10.512, 0.544], [3.625, 4.426, 0.505], [4.484, 6.889, 6.359], [8.194, 5.635, 9.29], [2.091, 0.696, 8.427], [8.555, 8.534, 9.394], [2.137, 7.309, 4.954], [5.852, 8.525, 2.849], [6.343, 0.669, 8.929], [0.122, 1.545, 9.918], [8.287, 4.532, 0.982], [9.686, 6.716, 0.649], [2.55, 8.714, 2.256], [4.86, 4.706, 7.604], [9.015, 0.562, 8.213], [4.116, 2.677, 3.251], [7.13, 7.65, 4.936], [2.596, 0.547, 4.529], [8.337, 1.187, 3.126], [6.707, 2.589, 1.707], [5.714, 10.125, 0.965], [10.461, 4.995, 2.521], [6.945, 7.743, 0.39], [10.471, 4.085, 9.846], [4.464, 0.344, 6.949], [9.084, 8.664, 6.683], [9.668, 2.583, 1.471], [8.855, 5.801, 5.13], [7.075, 1.639, 6.346], [0.333, 1.26, 5.786], [9.551, 8.164, 3.93], [7.322, 6.876, 7.414], [8.097, 6.316, 2.725], [4.114, 1.584, 0.1]], "Si": [[9.201, 5.642, 1.727], [4.899, 5.289, 0.857], [8.46, 7.012, 4.124], [8.164, 1.856, 1.667], [0.052, 2.842, 0.242], [7.539, 4.408, 10.194], [1.618, 8.99, 0.988], [0.996, 1.026, 4.365], [7.581, 8.146, 6.478], [4.542, 6.291, 7.829], [6.655, 8.881, 1.5]]}}, "structure_relaxed_by_dft": {"cubic_cell_side_angstrom": 10.61, "positions_angstrom": {"Al": [[2.891, 3.429, 4.476], [9.902, 5.328, 8.721], [3.303, 10.188, 8.002], [9.111, 8.371, 0.515], [6.059, 9.296, 4.497], [5.744, 3.39, 2.951], [7.958, 1.319, 9.361], [4.114, 1.013, 5.352], [1.071, 0.108, 9.699], [1.537, 7.776, 8.618], [7.248, 7.241, 9.232], [6.272, 0.356, 7.209], [3.314, 8.122, 5.918], [3.43, 3.716, 7.209], [9.107, 9.897, 3.451], [7.174, 1.313, 4.552], [1.231, 3.941, 2.532], [3.091, 2.995, 10.377], [9.445, 9.47, 8.162], [5.131, 0.281, 10.129], [3.958, 7.729, 9.936]], "La": [[3.745, 0.431, 2.314], [7.419, 4.229, 6.409], [3.766, 6.996, 3.238], [0.521, 5.937, 5.605], [0.459, 2.439, 7.619]], "O": [[4.322, 8.937, 4.779], [1.546, 3.059, 0.946], [4.407, 6.863, 0.81], [6.461, 9.305, 6.695], [4.207, 9.525, 9.403], [2.537, 8.756, 7.348], [5.357, 5.051, 2.409], [5.44, 7.132, 8.955], [9.645, 4.34, 7.243], [2.67, 3.246, 8.694], [8.145, 0.879, 0.397], [2.162, 8.027, 10.344], [8.22, 9.26, 1.872], [7.735, 3.084, 9.282], [3.141, 6.631, 8.638], [5.472, 0.546, 4.296], [6.781, 3.179, 4.368], [0.453, 9.28, 8.828], [1.353, 2.569, 3.717], [7.683, 10.1, 4.556], [2.428, 4.851, 3.469], [0.386, 6.551, 8.108], [6.02, 4.883, 10.372], [3.945, 2.697, 5.827], [0.029, 9.129, 0.915], [2.059, 4.155, 6.118], [0.139, 0.039, 3.451], [2.059, 10.514, 0.539], [3.624, 4.428, 0.51], [4.483, 6.886, 6.349], [8.201, 5.635, 9.289], [2.085, 0.692, 8.412], [8.549, 8.537, 9.384], [2.137, 7.306, 4.96], [5.851, 8.505, 2.855], [6.343, 0.67, 8.934], [0.122, 1.546, 9.919], [8.288, 4.521, 0.979], [9.681, 6.72, 0.647], [2.554, 8.723, 2.256], [4.867, 4.707, 7.6], [9.014, 0.553, 8.213], [4.109, 2.674, 3.255], [7.117, 7.643, 4.933], [2.586, 0.562, 4.554], [8.349, 1.195, 3.14], [6.704, 2.582, 1.712], [5.7, 10.114, 0.972], [10.453, 4.994, 2.52], [6.962, 7.74, 0.391], [10.467, 4.086, 9.841], [4.474, 0.343, 6.946], [9.08, 8.645, 6.677], [9.671, 2.582, 1.48], [8.836, 5.785, 5.112], [7.075, 1.629, 6.342], [0.296, 1.3, 5.774], [9.541, 8.152, 3.924], [7.311, 6.856, 7.408], [8.077, 6.319, 2.709], [4.112, 1.586, 0.106]], "Si": [[9.194, 5.642, 1.722], [4.9, 5.294, 0.858], [8.442, 7.005, 4.114], [8.169, 1.855, 1.676], [0.054, 2.845, 0.245], [7.539, 4.408, 10.185], [1.612, 8.99, 0.99], [0.983, 1.034, 4.367], [7.572, 8.133, 6.478], [4.553, 6.297, 7.826], [6.648, 8.873, 1.503]]}}, "run_times": ["melt and quench on the learned potential PET-MAD-S 1.6, 6 runs (98 to 101 atoms): 3,448 to 4,534 s each on 4 vCPUs (AMD EPYC, Intel Xeon).", "r²SCAN+rVV10 relaxation in VASP, 6 runs (98 to 101 atoms): 207 to 1,031 s each on 16 vCPUs (AMD EPYC, Intel Xeon).", "r²SCAN response to a field in VASP, 4 runs (98 to 101 atoms): 802 to 1,824 s each on 16 vCPUs (AMD EPYC, Intel Xeon).", "r²SCAN+rVV10 force constants in VASP, 4 runs (98 to 101 atoms): 414 to 833 s each on 16 vCPUs (AMD EPYC, Intel Xeon).", "r²SCAN+rVV10 elastic constants in VASP, 6 runs (98 to 101 atoms): 696 to 1,156 s each on 16 vCPUs (AMD EPYC, Intel Xeon).", "HSE06 levels in VASP, 4 runs (98 to 101 atoms): 140 to 191 s each on 16 vCPUs (AMD EPYC, Intel Xeon).", "r²SCAN optical spectrum in VASP, 4 runs (98 to 101 atoms): 514 to 1,035 s each on 16 vCPUs (AMD EPYC, Intel Xeon)."]}